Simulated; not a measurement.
{"formula": "C6H2BrF3", "space_group": "Pc", "property": "band gap", "method": {"name": "HSE06, without phonons or spin–orbit coupling, but for the values that name the coupling", "program": "dft", "known_error": "In our tests on crystals of molecules or rare-gas atoms, HSE06's gap was 2 to 4.6 eV narrower than our G₀W₀'s and 3.8 narrower than one measured band gap, though 0.3 above one edge of absorption."}, "notes": ["Coordinates of k are in the reciprocal axes of the conventional cell."], "structure": {"cell": {"a": 5.912, "b": 3.798, "c": 13.401, "beta": 97.59}, "sites": [["C", "2a", 0, 0.0709, 0], ["C", "2a", 0.0195, 0.1251, 0.8989], ["C", "2a", 0.1659, 0.176, 0.0767], ["C", "2a", 0.2162, 0.2921, 0.8767], ["C", "2a", 0.3574, 0.3391, 0.0491], ["C", "2a", 0.3881, 0.4013, 0.9501], ["H", "2a", 0.1452, 0.1298, 0.1545], ["H", "2a", 0.5383, 0.4679, 0.4302], ["Br", "2a", 0.796, 0.9675, 0.7963], ["F", "2a", 0.2409, 0.3493, 0.7801], ["F", "2a", 0.5215, 0.4425, 0.122], ["F", "2a", 0.8147, 0.0929, 0.5244]], "relaxed_in": "r²SCAN+rVV10", "starting_structure": "a measured one from the Crystallography Open Database"}, "values": {"band_gap_eV": 5.27, "gap_type": "indirect, but nearly direct", "valence_top_at": "Γ", "conduction_bottom_at": "zone-boundary point k = (0.5, 0, 0)", "least_direct_gap_eV": 5.29, "least_direct_gap_at": "zone-boundary point k = (0.5, 0, 0)", "band_gap_with_spin_orbit_eV": 5.27}, "ground_state": {"method": "r²SCAN+rVV10", "program": "dft", "energy_above_hull_meV_per_atom": 290, "band_gap_eV": 4.46, "magnetic_order": "none"}, "notes_on_the_results": {"notes": ["Spin–orbit coupling doesn't change the gap in r²SCAN on this structure, and so is taken not to change HSE06's.", "The remaining notes are on the crystal's structure and ground state.", "Its volume ends 5% smaller than in the measured structure from which it began. The calculation leaves out thermal and zero-point expansion."]}, "run_times": {"this_property": ["HSE06 single point with band energies (24 atoms, 30 k-points, bands at 9 k-points): 22 s on 16 vCPUs (AMD EPYC).", "r²SCAN single point (24 atoms, 36 k-points): 13 s on 4 vCPUs (AMD EPYC).", "r²SCAN single point (24 atoms, 120 k-points): 8 s on 16 vCPUs (AMD EPYC).", "r²SCAN single point with band energies, 3 runs (24 atoms, 36 k-points): from 6 s (bands at 35 k-points) to 18 s (bands at 89 k-points) on 16 vCPUs (AMD EPYC), summing to 32 s.", "r²SCAN+SOC single point with band energies (24 atoms, 36 k-points, with a search for the band edges over many further k-points): 56 s on 16 vCPUs (AMD EPYC).", "Together these used 32 vCPU-minutes.", "Of these, the runs added for a study of the band edges with spin–orbit coupling (methods run: r²SCAN, r²SCAN+SOC) used 26 vCPU-minutes.", "A calculation may also rest on runs that weren't added for it."]}}